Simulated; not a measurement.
{"material": "W(110) on IrSi(010) (MnP structure)", "family": "metal films on silicides and a germanide", "design": {"metal": "W(110)", "substrate": "IrSi(010)"}, "interface": "W(110) on IrSi(010) (MnP structure)", "metal_structure": "bcc", "model": "A clean film on a clean face, at 0 K. It is strained to a common cell with at least six of its atoms to a layer, and never to a smaller one or a multiple of that, even where the two lattices match, so it usually meets the face at many different sites. The work of adhesion is the work to part them, or twice the metal's surface energy if that is less. The contact angle follows from it by the Young–Dupré equation.", "method": "r²SCAN+rVV10 with PAW at 450 eV, in the DFT code. The learned potential PET-MAD searched for the face's reconstruction and the film's placing, and DFT relaxed the lowest that it found, with the ceramic's lower half held and the film's outer layers rigid. There is no dipole correction. Each material's crystal and surface energy, and an insulator's band edges, were calculated once beforehand, and aren't among this design's timed runs.", "check_against_measurements": {"summary": "No measurement of wetting was found for these crystals, so the values are unchecked. On insulating oxides and halides, the same method's changes were 0.73 J/m² off, against 0.84 for predicting none.", "properties": {}}, "work_of_adhesion_J_per_m2": 4.89, "work_to_part_J_per_m2": 4.89, "work_to_part_before_sides_relax_J_per_m2": 5.35, "work_to_part_by_PET_MAD_J_per_m2": 4.1, "given_back_as_sides_relax_J_per_m2": {"film": 0.1, "ceramic": 0.36}, "contact_angle_degrees": 76, "metal_surface_energy_J_per_m2": 3.91, "ceramic_surface_energy_mean_of_both_faces_J_per_m2": 2.35, "first_layer_above_highest_ceramic_atom_angstrom": 2.03, "first_layer_to_nearest_ceramic_atom": {"W–Ir": {"least_angstrom": 2.62, "mean_angstrom": 2.94, "film_atoms": 10, "film_atoms_near_the_least": 7, "near_means_within_angstrom": 0.35}, "W–Si": {"least_angstrom": 2.4, "mean_angstrom": 2.76, "film_atoms": 10, "film_atoms_near_the_least": 7, "near_means_within_angstrom": 0.35}}, "in_the_top_angstrom_of_a_cell_of_the_bare_face": "2 Si and 2 Ir", "area_angstrom2": 69.4, "film_principal_strains": [0.0327, -0.0491], "angle_as_laid_between_film_shortest_in_plane_bond_and_face_shortest_repeat_degrees": 0.0, "k_mesh": [5, 2, 1], "crystals": ["IrSi is indexed in Pnma, with a = 5.536 Å, b = 3.232 Å, c = 6.268 Å, as DFT relaxed it. It started from the Crystallography Open Database's entry 1527672, which PET-MAD relaxed first."], "structure_relaxed_by_PET_MAD": {"cell_angstrom": [[0.0, 5.536, 0.0], [-12.535, 0.0, 0.0], [0.0, 0.0, 27.953]], "elements": ["Ir", "Ir", "Ir", "Ir", "Si", "Si", "Si", "Si", "Ir", "Ir", "Ir", "Ir", "Si", "Si", "Si", "Si", "Ir", "Ir", "Ir", "Ir", "Si", "Si", "Si", "Si", "Ir", "Ir", "Ir", "Ir", "Si", "Si", "Si", "Si", "Ir", "Ir", "Ir", "Ir", "Si", "Si", "Si", "Si", "Ir", "Ir", "Ir", "Ir", "Si", "Si", "Si", "Si", "W", "W", "W", "W", "W", "W", "W", "W", "W", "W", "W", "W", "W", "W", "W", "W", "W", "W", "W", "W", "W", "W", "W", "W", "W", "W", "W", "W", "W", "W", "W", "W", "W", "W", "W", "W", "W", "W", "W", "W"], "positions_angstrom": [[-4.977, 0.095, 5.599], [-11.245, 0.095, 5.599], [-4.422, 2.863, 5.599], [-10.689, 2.863, 5.599], [-2.867, 1.04, 5.5], [-9.134, 1.04, 5.5], [-0.264, 3.808, 5.5], [-6.532, 3.808, 5.5], [-1.307, 0.009, 6.941], [-7.574, 0.009, 6.941], [-1.824, 2.778, 6.94], [-8.092, 2.778, 6.94], [-3.515, 4.532, 7.017], [-9.782, 4.532, 7.017], [-5.884, 1.764, 7.016], [-12.152, 1.764, 7.016], [-4.983, 0.01, 8.648], [-11.251, 0.01, 8.648], [-4.418, 2.778, 8.648], [-10.685, 2.778, 8.648], [-2.742, 1.004, 8.648], [-9.01, 1.004, 8.648], [-0.392, 3.772, 8.648], [-6.659, 3.772, 8.648], [-1.241, 5.545, 10.293], [-7.623, 5.545, 10.314], [-1.786, 2.772, 10.303], [-8.151, 2.78, 10.336], [-3.456, 4.523, 10.194], [-9.887, 4.531, 10.335], [-5.951, 1.752, 10.204], [-12.046, 1.76, 10.321], [-5.0, 5.539, 11.762], [-11.246, 5.525, 12.131], [-4.412, 2.782, 11.714], [-10.699, 2.764, 12.104], [-2.781, 1.002, 11.816], [-9.0, 1.026, 11.992], [-0.389, 3.78, 11.964], [-6.643, 3.791, 11.891], [-1.396, 5.494, 13.449], [-7.452, 5.471, 13.579], [-1.967, 2.71, 13.409], [-7.97, 2.654, 13.49], [-3.641, 4.48, 13.44], [-9.748, 4.501, 13.64], [-5.547, 1.673, 13.436], [-12.231, 1.719, 13.587], [-13.768, 4.188, 15.732], [-11.286, 5.415, 15.632], [-13.749, 1.494, 15.735], [-11.198, 2.649, 15.737], [-8.723, 3.701, 15.801], [-6.177, 4.703, 15.748], [-8.809, 6.444, 15.727], [-6.272, 1.952, 15.728], [-16.317, 3.014, 15.663], [-16.265, 5.791, 15.654], [-15.021, 5.038, 17.931], [-12.51, 6.171, 17.959], [-15.031, 2.272, 17.948], [-12.51, 3.408, 17.957], [-10.017, 4.529, 17.972], [-7.499, 5.608, 17.943], [-10.015, 1.744, 17.972], [-7.505, 2.832, 17.99], [-4.99, 3.922, 17.971], [-4.984, 1.154, 17.972], [-13.77, 4.22, 20.218], [-11.263, 5.327, 20.218], [-13.77, 1.452, 20.218], [-11.263, 2.559, 20.218], [-8.756, 3.666, 20.218], [-6.249, 4.773, 20.218], [-8.756, 6.434, 20.218], [-6.249, 2.005, 20.218], [-16.277, 3.112, 20.218], [-16.277, 5.88, 20.218], [-15.024, 5.05, 22.453], [-12.516, 6.157, 22.453], [-15.024, 2.282, 22.453], [-12.516, 3.389, 22.453], [-10.01, 4.496, 22.453], [-7.502, 5.604, 22.453], [-10.01, 1.728, 22.453], [-7.502, 2.836, 22.453], [-4.996, 3.943, 22.453], [-4.996, 1.175, 22.453]]}, "structure_relaxed_by_DFT": {"cell_angstrom": [[0.0, 5.536, 0.0], [-12.535, 0.0, 0.0], [0.0, 0.0, 27.953]], "elements": ["Ir", "Ir", "Ir", "Ir", "Si", "Si", "Si", "Si", "Ir", "Ir", "Ir", "Ir", "Si", "Si", "Si", "Si", "Ir", "Ir", "Ir", "Ir", "Si", "Si", "Si", "Si", "Ir", "Ir", "Ir", "Ir", "Si", "Si", "Si", "Si", "Ir", "Ir", "Ir", "Ir", "Si", "Si", "Si", "Si", "Ir", "Ir", "Ir", "Ir", "Si", "Si", "Si", "Si", "W", "W", "W", "W", "W", "W", "W", "W", "W", "W", "W", "W", "W", "W", "W", "W", "W", "W", "W", "W", "W", "W", "W", "W", "W", "W", "W", "W", "W", "W", "W", "W", "W", "W", "W", "W", "W", "W", "W", "W"], "positions_angstrom": [[-4.977, 0.095, 5.599], [-11.245, 0.095, 5.599], [-4.422, 2.863, 5.599], [-10.689, 2.863, 5.599], [-2.867, 1.04, 5.5], [-9.134, 1.04, 5.5], [-0.264, 3.808, 5.5], [-6.532, 3.808, 5.5], [-1.307, 0.009, 6.941], [-7.574, 0.009, 6.941], [-1.824, 2.778, 6.94], [-8.092, 2.778, 6.94], [-3.515, 4.532, 7.017], [-9.782, 4.532, 7.017], [-5.884, 1.764, 7.016], [-12.152, 1.764, 7.016], [-4.983, 0.01, 8.648], [-11.251, 0.01, 8.648], [-4.418, 2.778, 8.648], [-10.685, 2.778, 8.648], [-2.742, 1.004, 8.648], [-9.01, 1.004, 8.648], [-0.392, 3.772, 8.648], [-6.659, 3.772, 8.648], [-1.226, 5.521, 10.306], [-7.616, 5.509, 10.301], [-1.801, 2.748, 10.302], [-8.18, 2.745, 10.318], [-3.442, 4.53, 10.166], [-9.88, 4.522, 10.306], [-5.977, 1.747, 10.166], [-12.064, 1.762, 10.299], [-5.029, 5.549, 11.69], [-11.261, 5.535, 12.09], [-4.403, 2.795, 11.639], [-10.688, 2.771, 12.069], [-2.823, 0.992, 11.788], [-9.045, 0.981, 11.938], [-0.366, 3.78, 11.936], [-6.629, 3.766, 11.852], [-1.424, 5.514, 13.379], [-7.44, 5.466, 13.486], [-1.99, 2.735, 13.31], [-8.018, 2.633, 13.382], [-3.681, 4.482, 13.376], [-9.761, 4.48, 13.595], [-5.626, 1.686, 13.326], [-12.245, 1.72, 13.524], [-13.718, 4.182, 15.624], [-11.234, 5.368, 15.569], [-13.702, 1.477, 15.629], [-11.158, 2.625, 15.662], [-8.655, 3.677, 15.707], [-6.138, 4.712, 15.636], [-8.758, 6.455, 15.601], [-6.219, 1.963, 15.633], [-16.263, 2.999, 15.568], [-16.202, 5.796, 15.588], [-14.973, 5.039, 17.826], [-12.464, 6.158, 17.851], [-14.984, 2.27, 17.836], [-12.465, 3.394, 17.85], [-9.964, 4.531, 17.858], [-7.447, 5.609, 17.82], [-9.957, 1.743, 17.862], [-7.46, 2.831, 17.883], [-4.947, 3.92, 17.852], [-4.938, 1.15, 17.858], [-13.721, 4.222, 20.103], [-11.214, 5.329, 20.103], [-13.721, 1.454, 20.103], [-11.214, 2.561, 20.103], [-8.707, 3.668, 20.103], [-6.2, 4.775, 20.103], [-8.707, 6.436, 20.103], [-6.2, 2.007, 20.103], [-16.228, 3.114, 20.103], [-16.228, 5.882, 20.103], [-14.975, 5.052, 22.338], [-12.468, 6.159, 22.338], [-14.975, 2.284, 22.338], [-12.468, 3.391, 22.338], [-9.961, 4.498, 22.338], [-7.454, 5.606, 22.338], [-9.961, 1.73, 22.338], [-7.454, 2.838, 22.338], [-4.947, 3.945, 22.338], [-4.947, 1.177, 22.338]]}, "notes_on_the_results": {"warnings": ["The ceramic's top, from which the height is taken, is at its highest Si, and 0.22 Å above the bare face's. Of the atoms in its outer 1 Å, 2 of 4 Si have risen by 0.14 to 0.22 Å and 3 of 4 Ir have risen by 0.12 to 0.23 Å. The rest have kept their heights within 0.1 Å.", "The ceramic itself would cleave for less than the work of adhesion, at 4.70 J/m²."]}, "run_times": ["search of a film's placings with PET-MAD (88 atoms): 58 s on 16 vCPUs (AMD EPYC).", "r²SCAN+rVV10 relaxation of a slab, 5 runs (40 to 88 atoms): 48 to 253 s each on 16 vCPUs (AMD EPYC, Intel Xeon)."]}